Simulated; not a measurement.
{"formula": "BaAg2GeSe2S2", "space_group": "C2", "property": "effective masses", "method": {"name": "r²SCAN+rVV10 without spin–orbit coupling or phonons, as the bare bands' conductivity masses, averaged over each edge's carriers at 300 K", "program": "The DFT code and BoltzTraP2 26.3.1"}, "notes": ["A carrier's mass is the harmonic mean over directions.", "The distance to the next band is the least at one k-point, among the states within 0.1 eV of the edge.", "Coordinates of k are in the reciprocal axes of the conventional cell.", "The remaining notes are on the crystal's structure and ground state.", "r²SCAN+rVV10 puts Cu's and Ag's filled d levels too high, so such a compound's gap is typically 0.6 to 1.1 eV too narrow, and can close."], "caution": "Some of these results are doubtful; see the notes after them.", "structure": {"cell": {"a": 10.664, "b": 6.895, "c": 7.103, "beta": 130.57}, "sites": [["Ag", "4c", 0.1914, 0, 0.6772], ["Ba", "2a", 0, 0.9782, 0], ["Ge", "2b", 0, 0.5046, 0.5], ["Se", "4c", 0.1553, 0.3035, 0.8532], ["S", "4c", 0.1634, 0.6864, 0.4805]], "relaxed_in": "r²SCAN+rVV10", "starting_structure": "a calculated one from the Open Quantum Materials Database"}, "values": {"electron_mass_mₑ": 0.36, "electron_masses_by_direction_mₑ": {"along b": 0.31, "at 12° from the normal to the ab plane": 0.38, "at 12° from a": 0.41}, "electron_density_of_states_mass_mₑ": 0.5, "effective_density_of_conduction_states_at_300_K_per_cm3": 8.8e+18, "conduction_bottom_at": "Γ", "distance_to_the_next_conduction_band_eV": 1.53, "hole_mass_mₑ": 0.43, "hole_masses_by_direction_mₑ": {"along b": 0.35, "at 18° from c": 0.36, "at 18° from the normal to the bc plane": 0.74}, "hole_density_of_states_mass_mₑ": 0.44, "effective_density_of_valence_states_at_300_K_per_cm3": 7.3e+18, "valence_top_at": "zone-boundary point k = (1, 0, 0)", "distance_to_the_next_valence_band_eV": 1.57}, "ground_state": {"method": "r²SCAN+rVV10", "program": "dft", "energy_above_hull_meV_per_atom": 4, "magnetic_order": "none"}, "notes_on_the_results": {"notes": ["The gap of these bands, 0.74 eV, is well under HSE06's with spin–orbit coupling, 1.29, so their edges may be other states than the real ones, or have other shapes."], "on_the_method": {"known_error": "These bands' gap is far from HSE06's, which our tests don't cover, and a light band's mass can then be off by a factor of two or more."}}, "run_times": {"this_property": ["r²SCAN+rVV10 single point with band energies, 5 runs (8 atoms, 5×5×5 k-mesh): from 13 s (bands at 80 k-points) to 21 s (bands at 320 k-points) on 16 vCPUs (AMD EPYC), summing to 94 s.", "r²SCAN+rVV10 single point with band energies (8 atoms, 5×5×5 k-mesh, bands at 35 k-points): 23 s on 4 vCPUs (AMD EPYC).", "BoltzTraP2, band interpolation and Boltzmann transport (8 atoms, 2 bands, 547 irreducible k-points): 26 s on 4 vCPUs (AMD EPYC).", "Together these used 28 vCPU-minutes."]}}